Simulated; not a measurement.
{"formula": "AgTaF6", "space_group": "C2/m", "property": "electric field gradients and quadrupole couplings", "method": {"name": "r²SCAN", "program": "dft", "known_error": "In our tests on 74 crystals, 83 quadrupole couplings of various elements lay typically 10% from the measured ones, and within 25% four times in five, though small ones can be far off."}, "notes": ["The gradients are for atoms at rest. Vzz is the tensor's principal value of largest size. A coupling is the size of eQVzz/h, for the isotope's tabulated quadrupole moment Q (Stone, IAEA, INDC(NDS)-0833, 2021). A site's number counts its element's sites in the structure's order.", "Spin–orbit coupling is left out, which can move the gradients at and beside Ta. In our tests it moved some heavy elements' by next to nothing, and Bi's in Bi₂Se₃ by over half.", "The remaining notes are on the crystal's structure and ground state.", "r²SCAN puts Cu's and Ag's filled d levels too high, so such a compound's gap is typically 1 to 2 eV too narrow, and can close.", "With spin–orbit coupling a gap in r²SCAN is usually too narrow, so it needn't be nearer the real one than the gap without."], "structure": {"cell": {"a": 8.174, "b": 6.468, "c": 5.407, "beta": 114.67}, "sites": [["Ag", "2a", 0, 0, 0], ["Ta", "2d", 0, 0.5, 0.5], ["F", "4i", 0.2584, 0, 0.4676], ["F", "8j", 0.0656, 0.2925, 0.7753]], "relaxed_in": "r²SCAN", "starting_structure": "a calculated one from the Alexandria database"}, "values": {"sites": {"Ag": {"Vzz_1e21_V_per_m2": 6.09, "asymmetry": 0.24}, "Ta": {"Vzz_1e21_V_per_m2": -3.41, "asymmetry": 0.09, "Vzz_axis": "at 36° to its shortest bond (to F)", "isotope": "181Ta", "quadrupole_coupling_size_MHz": 261, "highest_NQR_line_MHz": 55.9}, "F1": {"Vzz_1e21_V_per_m2": 3.89, "asymmetry": 0.52}, "F2": {"Vzz_1e21_V_per_m2": 5.68, "asymmetry": 0.12}}}, "ground_state": {"method": "r²SCAN", "program": "dft", "energy_above_hull_meV_per_atom": 10, "magnetic_order": "none"}, "notes_on_the_results": {"notes": ["By Löwdin's projections, Ta's d orbitals hold 2.52 electrons, and dxy + dx²−y² − (dxz + dyz)/2 − dz² is −0.02, with z along the axis of Vzz. These counts move charge from anions to cations, so they compare only between sites with like neighbours, and to about 0.03 electron. A positive imbalance makes Vzz more positive, but uneven p orbitals, which aren't counted, often outweigh it.", "The remaining notes are on the crystal's structure and ground state.", "The crystal lies 10 meV per atom above another structure of this formula, a measured one (COD 1509333) in space group P4_2/mcm."]}, "run_times": {"this_property": ["r²SCAN single point with electric field gradients (8 atoms, 294 k-points): 14 s on 4 vCPUs (AMD EPYC).", "r²SCAN single point (8 atoms, 294 k-points): 14 s on 4 vCPUs (AMD EPYC).", "Together these used 1.9 vCPU-minutes."]}}